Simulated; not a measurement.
{"material": "Pt₂In₃", "family": "compounds of solder joints and wire bonds", "design": {"compound": "Pt2In3", "pad": "Pt", "solder": "In"}, "formula": "Pt2In3", "started_from": "a structure of the plain compound from a list of calculated crystals, which a learned potential may have relaxed", "space_group_of_that_start": "P-3m1", "method": "r²SCAN, at 0 K, with the cell and atoms relaxed and without spin–orbit coupling", "check_against_measurements": {"summary": "For plain compounds the change of volume passed its check against diffraction, where differences between two missed by 1.6 percentage points (root mean square, 106 crystals), or 2.1 for those of Fe and Co (19). Differences in the heat missed calorimetry's by 11 kJ for each mole of atoms on 44 crystals, and by 9 on 8 of Fe and Co. Young's modulus was compared with measurements on 15, one of them calculated in another structure, while Fe₃Al, tried later, gave no value. The energy above rivals is unchecked.", "properties": {"change of volume": {"bar": "met", "least_change_taken_as_resolved": "2.2 percentage points"}, "heat of reaction": {"bar": "missed, with an error in a change of 11 kJ for each mole of atoms, against a bar of 8 and 27 for predicting no change", "least_change_taken_as_resolved": "11.1 kJ/mol of atoms"}, "Young's modulus": {"bar": "missed, with an error in a ratio of a factor of 1.33, against a bar of 1.22 and 1.58 for predicting no change", "least_change_taken_as_resolved": "34%"}}}, "warnings": "The compound is in the lowest of the ordered structures that were tried, which isn't always the one that is known, and it may form only when hot or under pressure. Most measured compounds of Cu, Ni, Fe and Co give out more heat than is calculated, so a positive heat needn't mean that one doesn't form. The rivals are the elements and a list of binary compounds, calculated in the same way, with no solid solutions or ternary compounds. Phonons aren't tested.", "volume_change_on_forming_from_the_solid_elements_percent": -8.05, "heat_of_formation_kJ_per_mole_of_atoms": -57.9, "energy_above_its_rivals_kJ_per_mole_of_atoms": 0.14, "rivals_lowest_mixture_by_shares_of_the_atoms": {"Pt3In2": 0.25, "PtIn2": 0.75}, "largest_move_of_an_atom_on_relaxing_angstrom": 0.02, "largest_strain_of_the_cells_shape_percent": 0.2, "passes_the_test_of_stability": true, "test_of_stability": "On relaxing, no atom moves by over 0.6 Å and the cell's shape strains by at most 12%. The crystal also lies at most 5 kJ for each mole of atoms above its rivals, or, if the compound without additives already lies above its own rivals, at most 5 kJ more than that.", "volume_cubic_angstrom_per_atom": 20.118, "density_g_per_cm3": 12.127, "structure_before_relaxing": {"cell_angstrom": [[4.6165, 0.0, 0.0], [-2.3082, 3.998, 0.0], [0.0, 0.0, 5.6445]], "symbols": ["In", "In", "In", "Pt", "Pt"], "fractional_positions": [[0.0, 0.0, 0.0], [0.66667, 0.33333, 0.34765], [0.33333, 0.66667, 0.65235], [0.66667, 0.33333, 0.83342], [0.33333, 0.66667, 0.16658]]}, "structure_after_relaxing": {"cell_angstrom": [[4.5681, -0.0, 0.0], [-2.2841, 3.9561, 0.0], [0.0, 0.0, 5.5661]], "symbols": ["In", "In", "In", "Pt", "Pt"], "fractional_positions": [[0.0, 0.0, 0.0], [0.66667, 0.33333, 0.34896], [0.33333, 0.66667, 0.65104], [0.66667, 0.33333, 0.83706], [0.33333, 0.66667, 0.16294]]}, "hill_moduli_GPa": {"young": 126.2, "bulk": 127.8, "shear": 47.3}, "elastic_constants_in_the_relaxed_structures_axes_GPa": [[180.3, 100.6, 93.6, -3.5, -0.0, -0.0], [100.6, 180.3, 93.6, 3.5, -0.0, -0.0], [93.6, 93.6, 216.2, 0.0, -0.0, -0.0], [-3.5, 3.5, 0.0, 51.6, -0.0, -0.0], [-0.0, -0.0, -0.0, -0.0, 51.6, -3.5], [-0.0, -0.0, -0.0, -0.0, -3.5, 39.9]], "elasticity": "Voigt order xx, yy, zz, yz, xz, xy, with engineering shears, from stresses under strains of about 1% with the atoms relaxed. The moduli are Hill's means for random grains.", "run_times": ["r²SCAN relaxation of the cell, 2 runs (5 atoms): 62 to 85 s each on 4 vCPUs (AMD EPYC).", "r²SCAN relaxation in a strained cell, 4 runs (5 atoms): 68 to 127 s each on 16 vCPUs (AMD EPYC).", "r²SCAN relaxation in a strained cell, 2 runs (5 atoms): 125 to 128 s each on 4 vCPUs (AMD EPYC).", "r²SCAN bands in the DFT code (5 atoms): 13 s on 16 vCPUs (AMD EPYC)."]}